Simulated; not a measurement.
{"formula": "LiZn4As3", "space_group": "R-3m", "property": "effective masses", "method": {"name": "r²SCAN without spin–orbit coupling or phonons, as the bare bands' conductivity masses, averaged over each edge's carriers at 300 K", "program": "The DFT code and BoltzTraP2 26.3.1"}, "notes": ["A carrier's mass is the harmonic mean over directions.", "The distance to the next band is the least at one k-point, among the states within 0.1 eV of the edge.", "Spin–orbit coupling splits a degenerate valence top, and can make the holes' density-of-states mass lighter.", "Coordinates of k are in the reciprocal axes of the conventional cell."], "caution": "Some of these results are doubtful; see the notes after them.", "structure": {"cell": {"a": 4.112, "c": 31.199}, "sites": [["Li", "3a", 0, 0, 0], ["Zn", "6c", 0, 0, 0.2012], ["Zn", "6c", 0, 0, 0.4036], ["As", "3b", 0, 0, 0.5], ["As", "6c", 0, 0, 0.2797]], "relaxed_in": "r²SCAN", "starting_structure": "a calculated one, made by putting other elements into a structure from the Materials Project or the Crystallography Open Database and relaxing it with the learned potential PET-OMat"}, "values": {"electron_mass_mₑ": 0.23, "electron_masses_by_direction_mₑ": {"in the ab plane": 0.22, "along c": 0.25}, "electron_density_of_states_mass_mₑ": 1.1, "effective_density_of_conduction_states_at_300_K_per_cm3": 2.8e+19, "conduction_bottom_at": "zone-boundary point k = (0.5, 0, 0.5)", "distance_to_the_next_conduction_band_eV": 1.07, "hole_mass_mₑ": 0.56, "hole_masses_by_direction_mₑ": {"in the ab plane": 0.43, "along c": 1.3}, "hole_density_of_states_mass_mₑ": 1.0, "effective_density_of_valence_states_at_300_K_per_cm3": 2.5e+19, "valence_top_at": "Γ", "distance_to_the_next_valence_band_eV": 0.0}, "ground_state": {"method": "r²SCAN", "program": "dft", "energy_above_hull_meV_per_atom": 29, "magnetic_order": "none"}, "notes_on_the_results": {"notes": ["Two bands meet at the valence top, to within 5 meV.", "The gap of these bands, 0.35 eV, is well under HSE06's with spin–orbit coupling, 0.61, so a light band's mass is probably too light.", "The remaining notes are on the crystal's structure and ground state.", "In r²SCAN, a gap as narrow as this crystal's is often half the real one, or less."], "on_the_method": {"known_error": "These bands' gap is far from HSE06's, which our tests don't cover, and a light band's mass can then be off by a factor of two or more."}}, "run_times": {"this_property": ["r²SCAN single point with band energies (8 atoms, 169 k-points, bands at 49 k-points): 10 s on 4 vCPUs (Intel Xeon).", "r²SCAN single point with band energies, 5 runs (8 atoms, 169 k-points): from 10 s (bands at 182 k-points) to 21 s (bands at 320 k-points) on 16 vCPUs (Intel Xeon), summing to 69 s.", "BoltzTraP2, band interpolation and Boltzmann transport (8 atoms, 5 bands, 701 irreducible k-points): 42 s on 4 vCPUs (AMD EPYC).", "Together these used 22 vCPU-minutes."]}}